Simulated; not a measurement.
{"material": "amorphous B₅₈Si₃₂P₁₀ oxide", "family": "silicate glasses and oxynitrides", "design": {"base": "B", "second": "Si", "second_percent": 32, "third": "P", "third_percent": 10, "fourth": null, "fourth_percent": 0, "nitrogen": 0}, "nominal_atomic_percent": {"B": 21.01, "O": 63.77, "P": 3.62, "Si": 11.59}, "method": "One cell of this glass, which learned potentials quenched from the melt and DFT then relaxed. One cell's values scatter about the glass's. Springs kept the hot anions from pairing. So fast a quench leaves more disorder than a real glass has, and the composition may really crystallise or unmix. VASP then calculated the cells in r²SCAN+rVV10 at one k-point, without spin. A cell counts as relaxed if no force is over 0.15 eV/Å. A learned potential proposes how the ions follow a strain or a field, and directions in which it slides are pinned. That can leave one cell's modulus a fifth too high. The moduli are Voigt's averages, an upper bound. Neighbours are counted within 1.32 times the cation's usual distance to its three nearest anions, and their means are over the cations. The mean bond length averages each kind of bond's median. The formation energy is from the elements' crystals and molecules, whose runs had their own cutoff and k-meshes, with no correction. The electrons' responses are plain r²SCAN's. The spectrum is of independent electrons on a finer mesh, with the empty bands raised by HSE06's shift. Tauc's line is fitted where α is 30,000 to 200,000 per cm, and no gap is given where it ends well below the cells' lowest transitions. The index is at 633 nm, from ε∞ in a finite field, with that spectrum's dispersion.", "check_against_measurements": {"summary": "Against measurements on dense films and bulk glasses of oxides and oxynitrides, this method's mean error, and its root-mean-square error in a change, were: density 1% low and 5% (45 cases); Young's modulus 18% low and 21% (29 cases); index 1% high and 3% (34 cases); dielectric constant κ 3% low and 37% (76 cases); Tauc gap 13% low and 23% (31 cases, and 1 with no value). Over amorphous materials of all sorts, they were 1% high and 2% for 50 bond lengths, and 1% high and 13% for 53 coordination numbers. No formation energy or thermal conductivity was compared.", "properties": {"density": {"bar": "met", "least_change_taken_as_resolved": "12%"}, "Young's modulus": {"bar": "missed, with an error in a change of 21% (23% among films), against a bar of 11% and 64% for predicting no change", "least_change_taken_as_resolved": "26%"}, "refractive index": {"bar": "missed, with an error in a change of 4.1% among films, against a bar of 3.5% and 19% for predicting no change", "least_change_taken_as_resolved": "7%"}, "dielectric constant κ": {"bar": "missed, with an error in a change of 37% (45% among films), against a bar of 15% and 90% for predicting no change", "least_change_taken_as_resolved": "57%"}, "Tauc gap": {"bar": "missed, with an error in a change of 23%, against a bar of 9% and 39% for predicting no change", "least_change_taken_as_resolved": "26%"}, "mean bond length": {"bar": "missed, with an error in a change of 2.7% among films, against a bar of 2% and 22% for predicting no change", "least_change_taken_as_resolved": "4%"}, "mean coordination number": {"bar": "missed, with an error in a change of 13% (15% among films), against a bar of 10% and 69% for predicting no change", "least_change_taken_as_resolved": "17%"}}}, "atoms_in_the_cell": {"B": 20, "O": 62, "P": 4, "Si": 11}, "density_g_per_cm3": 2.185, "youngs_modulus_gpa": 45.628, "mean_coordination": 3.486, "mean_bond_length_angstrom": 1.485, "formation_energy_ev_per_atom": -2.6, "static_dielectric_constant": 3.919, "refractive_index": 1.496, "tauc_gap_ev": 7.354, "bulk_modulus_gpa": 37.49, "shear_modulus_gpa": 17.588, "electronic_dielectric_constant": 2.212, "hse06_gap_between_levels_at_gamma_ev": 6.801, "failures": [], "structure_from_the_learned_potential": {"cubic_cell_side_angstrom": 10.737, "positions_angstrom": {"B": [[3.127, 8.0, 3.756], [10.727, 8.935, 2.079], [7.542, 4.755, 4.307], [1.313, 3.708, 9.948], [6.021, 5.41, 6.058], [2.764, 5.142, 0.707], [7.01, 3.494, 2.252], [10.28, 2.633, 7.199], [3.807, 6.439, 6.924], [9.786, 6.535, 1.935], [10.454, 1.818, 9.597], [3.608, 3.294, 4.928], [6.651, 7.073, 8.559], [10.677, 0.164, 0.611], [6.639, 1.28, 9.371], [2.097, 5.436, 8.462], [5.835, 3.098, 0.164], [7.27, 0.659, 7.204], [4.381, 9.467, 9.935], [0.266, 6.956, 9.098]], "O": [[3.546, 8.28, 2.512], [10.393, 5.283, 1.933], [7.755, 6.861, 9.351], [6.103, 4.494, 10.566], [5.025, 5.674, 3.002], [9.903, 2.164, 8.4], [2.907, 8.996, 4.67], [5.361, 0.752, 9.166], [10.271, 7.682, 2.417], [2.941, 6.69, 4.145], [7.635, 10.254, 6.504], [7.935, 8.724, 0.395], [8.294, 3.725, 1.648], [6.629, 1.678, 6.54], [5.473, 6.498, 8.919], [4.414, 2.733, 10.506], [8.906, 4.741, 4.308], [4.498, 2.773, 7.818], [6.891, 3.843, 3.56], [8.562, 6.274, 1.288], [3.629, 9.741, 0.305], [5.849, 7.011, 0.754], [5.662, 9.048, 9.977], [7.576, 0.74, 8.52], [2.659, 5.508, 2.036], [2.809, 1.106, 8.853], [1.195, 9.881, 9.084], [6.783, 7.859, 7.425], [10.266, 9.631, 1.003], [10.661, 6.124, 5.514], [4.902, 3.176, 5.25], [3.142, 4.256, 4.06], [1.544, 4.209, 8.689], [9.817, 3.858, 6.722], [9.09, 8.065, 6.116], [0.759, 2.502, 10.119], [10.26, 7.46, 10.109], [6.851, 2.29, 10.194], [3.262, 7.695, 6.92], [9.994, 0.751, 10.33], [3.716, 5.641, 10.619], [2.423, 10.251, 6.897], [0.949, 0.77, 1.321], [0.806, 8.335, 6.159], [6.903, 5.692, 5.064], [6.355, 4.372, 6.915], [0.936, 9.468, 2.909], [1.551, 6.551, 9.111], [3.105, 5.455, 7.558], [5.712, 9.498, 1.823], [3.238, 0.128, 2.587], [10.343, 6.827, 7.842], [1.12, 1.126, 3.929], [2.7, 2.454, 5.479], [0.309, 1.824, 6.381], [9.572, 4.506, 10.325], [0.526, 3.67, 4.552], [6.009, 2.924, 1.599], [3.729, 9.512, 8.736], [1.773, 4.325, 0.324], [8.848, 9.051, 8.582], [4.901, 6.18, 6.171]], "P": [[2.437, 10.371, 8.488], [3.608, 5.523, 3.261], [9.164, 4.783, 0.962], [10.413, 7.341, 6.406]], "Si": [[8.736, 8.06, 9.875], [5.622, 2.942, 6.685], [2.404, 8.794, 6.174], [1.605, 0.22, 2.695], [4.079, 9.673, 1.862], [5.325, 5.86, 10.455], [1.156, 2.257, 5.066], [8.045, 8.858, 7.197], [10.136, 4.543, 5.285], [6.343, 8.538, 0.641], [4.231, 1.909, 9.153]]}}, "structure_relaxed_by_dft": {"cubic_cell_side_angstrom": 10.764, "positions_angstrom": {"B": [[3.159, 8.004, 3.737], [0.089, 8.92, 2.06], [7.511, 4.518, 4.337], [1.256, 3.771, 9.964], [6.009, 5.332, 6.206], [2.756, 5.195, 0.698], [6.875, 3.556, 2.151], [10.331, 2.577, 7.175], [3.884, 6.458, 6.986], [9.862, 6.535, 1.905], [10.492, 1.787, 9.59], [3.746, 3.261, 4.991], [6.627, 7.271, 8.58], [0.062, 0.071, 0.528], [6.409, 1.236, 9.547], [2.131, 5.407, 8.441], [5.687, 3.311, 0.026], [7.342, 0.711, 7.328], [4.633, 9.904, 9.924], [0.242, 6.917, 9.06]], "O": [[3.55, 8.314, 2.487], [10.343, 5.217, 1.923], [7.715, 6.982, 9.377], [6.006, 4.669, 10.488], [5.118, 5.779, 2.997], [9.948, 2.045, 8.359], [2.927, 8.963, 4.692], [5.091, 0.687, 9.803], [10.456, 7.635, 2.377], [2.99, 6.677, 4.104], [7.868, 10.422, 6.609], [8.028, 8.763, 0.461], [8.14, 3.853, 1.551], [6.949, 1.844, 6.672], [5.417, 6.725, 8.908], [4.22, 3.002, 10.381], [8.877, 4.404, 4.297], [4.607, 2.291, 7.826], [6.784, 3.75, 3.491], [8.617, 6.365, 1.243], [3.75, 9.827, 0.279], [5.835, 7.145, 0.724], [5.853, 9.234, 9.996], [7.179, 0.542, 8.669], [2.768, 5.33, 2.075], [2.646, 1.055, 8.929], [1.324, 9.66, 9.17], [6.825, 8.053, 7.448], [10.443, 9.556, 0.924], [10.433, 6.121, 5.455], [5.023, 3.073, 5.371], [3.36, 4.275, 4.146], [1.592, 4.166, 8.681], [9.853, 3.81, 6.739], [9.15, 8.183, 6.149], [0.631, 2.603, 10.185], [10.281, 7.394, 10.095], [6.63, 2.45, 10.005], [3.309, 7.699, 6.977], [10.129, 0.65, 10.273], [3.648, 5.823, 10.649], [2.363, 10.195, 6.943], [1.044, 0.714, 1.246], [0.855, 8.178, 6.131], [6.955, 5.385, 5.227], [6.157, 4.384, 7.206], [0.929, 9.539, 2.948], [1.528, 6.516, 9.019], [3.196, 5.431, 7.589], [5.762, 9.562, 1.862], [3.277, 0.118, 2.611], [10.315, 6.792, 7.812], [1.161, 1.232, 3.845], [2.776, 2.442, 5.469], [0.372, 1.824, 6.34], [9.513, 4.563, 10.307], [0.621, 3.755, 4.612], [5.86, 3.05, 1.447], [3.893, 9.682, 8.712], [1.704, 4.464, 0.278], [8.955, 9.102, 8.659], [4.984, 6.23, 6.208]], "P": [[2.478, 10.287, 8.532], [3.72, 5.518, 3.279], [9.106, 4.844, 0.913], [10.393, 7.322, 6.392]], "Si": [[8.786, 8.091, 9.94], [5.711, 2.879, 6.826], [2.419, 8.747, 6.196], [1.647, 0.237, 2.676], [4.118, 9.705, 1.837], [5.248, 6.059, 10.43], [1.228, 2.299, 5.042], [8.152, 8.977, 7.267], [10.12, 4.485, 5.284], [6.409, 8.651, 0.643], [4.029, 1.884, 9.268]]}}, "run_times": ["melt and quench on the learned potential PET-MAD-S 1.6 (with VASP's single points, to correct its pressure), 6 runs (97 to 102 atoms): 6,607 to 7,105 s each on 4 vCPUs (AMD EPYC).", "r²SCAN+rVV10 relaxation in VASP, 6 runs (97 to 102 atoms): 278 to 677 s each on 16 vCPUs (AMD EPYC, Intel Xeon).", "r²SCAN response to a field in VASP, 4 runs (97 to 99 atoms): 1,355 to 3,193 s each on 16 vCPUs (AMD EPYC).", "r²SCAN+rVV10 force constants in VASP, 4 runs (97 to 99 atoms): 450 to 1,608 s each on 16 vCPUs (AMD EPYC, Intel Xeon).", "r²SCAN+rVV10 elastic constants in VASP, 6 runs (97 to 102 atoms): 678 to 1,790 s each on 16 vCPUs (AMD EPYC, Intel Xeon).", "HSE06 levels in VASP, 4 runs (97 to 99 atoms): 92 to 203 s each on 16 vCPUs (AMD EPYC, Intel Xeon).", "r²SCAN optical spectrum in VASP, 4 runs (97 to 99 atoms): 551 to 809 s each on 16 vCPUs (AMD EPYC).", "r²SCAN response to a field in VASP (again, by damped steps, as the Born charges had missed their sum rule), 2 runs (97 to 99 atoms): 1,861 to 2,899 s each on 16 vCPUs (AMD EPYC)."]}